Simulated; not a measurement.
{"formula": "ReTe2", "space_group": "P-1", "property": "electric field gradients and quadrupole couplings", "method": {"name": "r²SCAN+rVV10", "program": "dft", "known_error": "In our tests on 74 crystals, 83 quadrupole couplings of various elements lay typically 10% from the measured ones, and within 25% four times in five, though small ones can be far off."}, "notes": ["The gradients are for atoms at rest. Vzz is the tensor's principal value of largest size. A coupling is the size of eQVzz/h, for the isotope's tabulated quadrupole moment Q (Stone, IAEA, INDC(NDS)-0833, 2021). A site's number counts its element's sites in the structure's order. The gradients are calculated with harder PAW data than usual, which can change the gradients at elements other than Re by about a tenth.", "Spin–orbit coupling is left out, which can move the gradients at and beside Re and Te. In our tests it moved some heavy elements' by next to nothing, and Bi's in Bi₂Se₃ by over half.", "The remaining notes are on the crystal's structure and ground state.", "Without spin–orbit coupling, a narrow gap in r²SCAN+rVV10 of a compound of Sb, Te, Hg or Tl can be too wide as well as too narrow."], "caution": "Some of these results are doubtful; see the notes after them.", "values": {"sites": {"Re1": {"Vzz_1e21_V_per_m2": -7.9, "asymmetry": 0.9, "Vzz_axis": "towards a neighbouring Re", "isotope": "187Re", "quadrupole_coupling_size_MHz": 371, "highest_NQR_line_MHz": 99.7}, "Re2": {"Vzz_1e21_V_per_m2": -5.42, "asymmetry": 0.86, "Vzz_axis": "at 51° to its shortest bond (to Te)", "isotope": "187Re", "quadrupole_coupling_size_MHz": 254, "highest_NQR_line_MHz": 68.7}, "Te1": {"Vzz_1e21_V_per_m2": -24.7, "asymmetry": 0.36}, "Te2": {"Vzz_1e21_V_per_m2": -16.6, "asymmetry": 0.11}, "Te3": {"Vzz_1e21_V_per_m2": -25.2, "asymmetry": 0.21}, "Te4": {"Vzz_1e21_V_per_m2": -23.9, "asymmetry": 0.66}}}, "structure": {"cell": {"a": 7.038, "b": 7.18, "c": 7.359, "alpha": 92.04, "beta": 104.47, "gamma": 118.98}, "sites": [["Re", "2i", 0.0133, 0.202, 0.0043], ["Re", "2i", 0.4287, 0.1787, 0.01], ["Te", "2i", 0.2209, 0.8366, 0.744], ["Te", "2i", 0.2505, 0.1168, 0.2946], ["Te", "2i", 0.2528, 0.6362, 0.1875], ["Te", "2i", 0.2782, 0.394, 0.785]], "relaxed_in": "r²SCAN+rVV10", "starting_structure": "a calculated one from the Alexandria database"}, "ground_state": {"method": "r²SCAN+rVV10", "program": "dft", "energy_above_hull_meV_per_atom": 57, "magnetic_order": "none"}, "notes_on_the_results": {"notes": ["By Löwdin's projections, Re1's d orbitals hold 6.16 electrons, and dxy + dx²−y² − (dxz + dyz)/2 − dz² is −0.01, with z along the axis of Vzz; Re2's d orbitals hold 6.18 electrons, and dxy + dx²−y² − (dxz + dyz)/2 − dz² is −0.02, with z along the axis of Vzz. These counts move charge from anions to cations, so they compare only between sites with like neighbours, and to about 0.03 electron. A positive imbalance makes Vzz more positive, but uneven p orbitals, which aren't counted, often outweigh it.", "Where the asymmetry is near 1, Vzz's sign and axis say little."]}, "run_times": {"this_property": ["r²SCAN+rVV10 single point with electric field gradients (12 atoms, 150 k-points, 800 eV cutoff): 49 s on 16 vCPUs (AMD EPYC).", "r²SCAN+rVV10 single point (12 atoms, 150 k-points): 25 s on 16 vCPUs (AMD EPYC).", "Together these used 20 vCPU-minutes."]}}